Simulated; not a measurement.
{"formula": "Sb4O5Br2", "space_group": "P2_1/c", "property": "large polarons", "method": {"name": "r²SCAN, by Fröhlich's model and Feynman's solution of it, from the band masses, the Born charges and the vibrations at Γ", "program": "dft", "known_error": "In our tests on six simple semiconductors and halides, the electrons' coupling lay within 20% of the value that follows from measurements in five (listed by Devreese, arXiv:cond-mat/0004497) and was half of it in CuCl (whose measured phonon we took from memory), and holes, edges of d or f bands and compounds of Pb, Bi or Po weren't tested."}, "notes": ["Spin–orbit coupling is left out. Where an edge is made of the levels of Sb or Br, other than s levels, it can change that carrier's mass severalfold, and the other values change with the mass.", "Masses are in electron masses, at the polar phonons' energy from each band edge, and α is the Fröhlich coupling. The model leaves out short-range forces, which can trap a carrier whatever its α.", "Here k is in the reciprocal vectors of the cell that is given.", "The remaining notes are on the crystal's structure and ground state.", "The gap in r²SCAN is typically 20 to 30% too narrow, by our tests.", "With spin–orbit coupling a gap in r²SCAN is usually too narrow, so it needn't be nearer the real one than the gap without."], "structure": {"cell": {"a": 6.728, "b": 5.199, "c": 13.48, "beta": 98.48}, "sites": [["Sb", "4e", 0.171, 0.2236, 0.5551], ["Sb", "4e", 0.1942, 0.6103, 0.7993], ["O", "2a", 0, 0, 0], ["O", "4e", 0.0677, 0.0064, 0.4187], ["O", "4e", 0.067, 0.1643, 0.2093], ["Br", "4e", 0.484, 0.2089, 0.8824]], "relaxed_in": "r²SCAN", "starting_structure": "a measured one from the Crystallography Open Database"}, "values": {"electron_frohlich_coupling": 3.58, "electron_polaron_binding_meV": 121, "electron_polaron_mass_m_e": 2.4, "hole_frohlich_coupling": 2.95, "hole_polaron_binding_meV": 98, "hole_polaron_mass_m_e": 1.2, "mean_longitudinal_polar_phonon_meV": 32}, "ground_state": {"method": "r²SCAN", "program": "dft", "energy_above_hull_meV_per_atom": 0, "magnetic_order": "none"}, "notes_on_the_results": {"notes": ["ε∞ is 4.96 and ε₀ is 26.5, and 1/ε∞ − 1/ε₀, as a mean over directions, is 0.161. The longitudinal polar modes that screen most lie between 10 and 86 meV. One mean stands for them only roughly.", "Electrons, at the zone-boundary point k = (0.5, 0, 0): the conductivity mass is 0.87, and α uses ⟨√m⟩² = 0.97, over 2 bands. Summed over the polar modes, α is 3.58, and with a mean phonon of 32 meV the length √(ħ/2mω) is 11.1 Å. The polaron is bound by 121 meV, and its mass is 2.4. With the band's anisotropy, the coupling is taken to add to the polaron's mass as α = 4.24 would in a round band. The bands' mixing, which is left out, would make the polaron heavier. By direction and band, the masses run from about 0.32 to 2.6 or more, so one mass stands for them only roughly.", "Holes, at Γ: the conductivity mass is 0.64, and α uses ⟨√m⟩² = 0.65. Summed over the polar modes, α is 2.95, and with a mean phonon of 32 meV the length √(ħ/2mω) is 13.6 Å. The polaron is bound by 98.0 meV, and its mass is 1.2. Another valley at a point near k = (0.5, 0.49, 0.01), 0.15 eV further from the gap, is left out."]}, "run_times": {"this_property": ["r²SCAN DFPT Γ-point phonons, permittivity and Born charges with their ground state (22 atoms, 24 k-points, further k-points of its own for the field's response): 59 s on 16 vCPUs (Intel Xeon).", "r²SCAN DFPT Γ-point phonons with their ground state (22 atoms, 105 k-points): 2.8 min on 16 vCPUs (Intel Xeon).", "r²SCAN single point with band energies, 4 runs (22 atoms, 24 k-points): from 11 s (bands at 20 k-points) to 40 s (bands at 105 k-points) on 16 vCPUs, summing to 82 s.", "r²SCAN single point with band energies (22 atoms, 24 k-points, bands at 5 k-points): 16 s on 4 vCPUs (Intel Xeon).", "Together these used 83 vCPU-minutes."]}}